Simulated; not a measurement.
{"formula": "BaZnTeO5", "space_group": "C2/c", "property": "infrared spectrum", "method": {"name": "r²SCAN, from the harmonic vibrations at Γ and the Born charges", "program": "dft", "known_error": "In our tests of r²SCAN on 200 measured infrared and Raman lines of 41 crystals, half of the frequencies were within 1.6% and nine in ten within 7%, soft ones worst, but no intensity was compared with a measurement."}, "notes": ["By symmetry, the optical modes are 9Ag + 12Bg, seen in Raman spectra alone; and 11Au + 13Bu, seen in infrared spectra alone.", "Only a few kinds of bond are examined in naming a mode's motion, so it may also stretch others.", "The lines are at their harmonic, transverse frequencies, and a negative one is imaginary. Stability away from Γ wasn't calculated. Intensities are areas, averaged over directions and for a mole of the formula as it's written. A relative one has the largest as 100, and is null where symmetry forbids the line. Brackets give the direction of the field that is absorbed. Only the main shares of the kinetic energy are given.", "The values leave out spin–orbit coupling.", "The remaining notes are on the crystal's structure and ground state.", "The gap of an oxide of Zn, Cd, In or tetravalent Sn in r²SCAN is often half the real one."], "caution": "Some of these results are doubtful; see the notes after them.", "values": {"infrared_active_lines": 24, "strongest_line_cm-1": null, "as_calculated_for_the_unstable_structure": {"strongest_line_cm-1": 421, "its_intensity_km_per_mol": 832, "total_intensity_km_per_mol": 5415, "highest_polar_longitudinal_frequency_cm-1": 771, "lines": [{"frequency_cm-1": -33, "symmetry": "Bg", "relative_intensity": null, "raman_active": true, "kinetic_energy": "O 51%, Ba 27%, Zn 22%"}, {"frequency_cm-1": 53, "symmetry": "Bu (⊥ b)", "relative_intensity": 6, "raman_active": false, "kinetic_energy": "Ba 60%, Te 24%"}, {"frequency_cm-1": 60, "symmetry": "Bg", "relative_intensity": null, "raman_active": true, "kinetic_energy": "Ba 66%, O 32%"}, {"frequency_cm-1": 114, "symmetry": "Ag", "relative_intensity": null, "raman_active": true, "kinetic_energy": "Ba 75%, Zn 15%"}, {"frequency_cm-1": 115, "symmetry": "Bu (⊥ b)", "relative_intensity": 2, "raman_active": false, "kinetic_energy": "Zn 55%, Ba 28%"}, {"frequency_cm-1": 127, "symmetry": "Bg", "relative_intensity": null, "raman_active": true, "kinetic_energy": "Ba 53%, Zn 41%"}, {"frequency_cm-1": 136, "symmetry": "Au (∥ b)", "relative_intensity": 0, "raman_active": false, "kinetic_energy": "Ba 38%, Zn 29%, Te 26%"}, {"frequency_cm-1": 155, "symmetry": "Bu (⊥ b)", "relative_intensity": 4, "raman_active": false, "kinetic_energy": "Zn 38%, Te 31%, O 18%"}, {"frequency_cm-1": 160, "symmetry": "Bg", "relative_intensity": null, "raman_active": true, "kinetic_energy": "Zn 55%, Ba 37%"}, {"frequency_cm-1": 169, "symmetry": "Bu (⊥ b)", "relative_intensity": 18, "raman_active": false, "kinetic_energy": "Te 39%, Zn 25%, O 24%"}, {"frequency_cm-1": 174, "symmetry": "Ag", "relative_intensity": null, "raman_active": true, "kinetic_energy": "Zn 67%, Ba 17%, O 16%"}, {"frequency_cm-1": 195, "symmetry": "Au (∥ b)", "relative_intensity": 7, "raman_active": false, "kinetic_energy": "Te 49%, O 28%, Ba 23%"}, {"frequency_cm-1": 204, "symmetry": "Bg", "relative_intensity": null, "raman_active": true, "kinetic_energy": "Zn 63%, O 26%"}, {"frequency_cm-1": 208, "symmetry": "Bu (⊥ b)", "relative_intensity": 4, "raman_active": false, "kinetic_energy": "O 37%, Te 26%, Zn 24%"}, {"frequency_cm-1": 215, "symmetry": "Au (∥ b)", "relative_intensity": 23, "raman_active": false, "kinetic_energy": "O 43%, Zn 35%, Te 18%"}, {"frequency_cm-1": 237, "symmetry": "Bg", "relative_intensity": null, "raman_active": true, "kinetic_energy": "O 92%"}, {"frequency_cm-1": 240, "symmetry": "Au (∥ b)", "relative_intensity": 2, "raman_active": false, "kinetic_energy": "Te 59%, O 38%"}, {"frequency_cm-1": 243, "symmetry": "Ag", "relative_intensity": null, "raman_active": true, "kinetic_energy": "O 93%"}, {"frequency_cm-1": 278, "symmetry": "Bu (⊥ b)", "relative_intensity": 33, "raman_active": false, "kinetic_energy": "O 83%, Te 16%"}, {"frequency_cm-1": 281, "symmetry": "Bu (⊥ b)", "relative_intensity": 58, "raman_active": false, "kinetic_energy": "O 80%"}, {"frequency_cm-1": 302, "symmetry": "Ag", "relative_intensity": null, "raman_active": true, "kinetic_energy": "O 96%"}, {"frequency_cm-1": 334, "symmetry": "Ag", "relative_intensity": null, "raman_active": true, "kinetic_energy": "O 88%"}, {"frequency_cm-1": 334, "symmetry": "Au (∥ b)", "relative_intensity": 2, "raman_active": false, "kinetic_energy": "O 54%, Te 33%"}, {"frequency_cm-1": 335, "symmetry": "Bu (⊥ b)", "relative_intensity": 34, "raman_active": false, "kinetic_energy": "O 68%, Te 23%"}, {"frequency_cm-1": 362, "symmetry": "Bg", "relative_intensity": null, "raman_active": true, "kinetic_energy": "O 94%"}, {"frequency_cm-1": 368, "symmetry": "Au (∥ b)", "relative_intensity": 32, "raman_active": false, "kinetic_energy": "O 91%"}, {"frequency_cm-1": 375, "symmetry": "Bu (⊥ b)", "relative_intensity": 7, "raman_active": false, "kinetic_energy": "O 79%, Te 18%"}, {"frequency_cm-1": 382, "symmetry": "Bg", "relative_intensity": null, "raman_active": true, "kinetic_energy": "O 97%"}, {"frequency_cm-1": 415, "symmetry": "Au (∥ b)", "relative_intensity": 1, "raman_active": false, "kinetic_energy": "O 83%, Te 15%"}, {"frequency_cm-1": 421, "symmetry": "Bu (⊥ b)", "relative_intensity": 100, "raman_active": false, "kinetic_energy": "O 75%, Te 18%"}, {"frequency_cm-1": 440, "symmetry": "Ag", "relative_intensity": null, "raman_active": true, "kinetic_energy": "O 99%"}, {"frequency_cm-1": 457, "symmetry": "Au (∥ b)", "relative_intensity": 50, "raman_active": false, "kinetic_energy": "O 76%, Te 24%"}, {"frequency_cm-1": 460, "symmetry": "Bg", "relative_intensity": null, "raman_active": true, "kinetic_energy": "O 95%"}, {"frequency_cm-1": 466, "symmetry": "Au (∥ b)", "relative_intensity": 2, "raman_active": false, "kinetic_energy": "O 79%, Te 20%"}, {"frequency_cm-1": 504, "symmetry": "Ag", "relative_intensity": null, "raman_active": true, "kinetic_energy": "O 100%"}, {"frequency_cm-1": 557, "symmetry": "Bg", "relative_intensity": null, "raman_active": true, "kinetic_energy": "O 100%", "motion": "stretches Te–O and Zn–O"}, {"frequency_cm-1": 575, "symmetry": "Ag", "relative_intensity": null, "raman_active": true, "kinetic_energy": "O 99%", "motion": "stretches Te–O and Zn–O"}, {"frequency_cm-1": 598, "symmetry": "Bu (⊥ b)", "relative_intensity": 80, "raman_active": false, "kinetic_energy": "O 92%", "motion": "stretches Te–O"}, {"frequency_cm-1": 601, "symmetry": "Bg", "relative_intensity": null, "raman_active": true, "kinetic_energy": "O 100%", "motion": "stretches Te–O"}, {"frequency_cm-1": 619, "symmetry": "Au (∥ b)", "relative_intensity": 65, "raman_active": false, "kinetic_energy": "O 91%", "motion": "stretches Te–O"}, {"frequency_cm-1": 631, "symmetry": "Bu (⊥ b)", "relative_intensity": 54, "raman_active": false, "kinetic_energy": "O 89%", "motion": "stretches Te–O"}, {"frequency_cm-1": 698, "symmetry": "Au (∥ b)", "relative_intensity": 17, "raman_active": false, "kinetic_energy": "O 91%", "motion": "stretches Te–O and Zn–O"}, {"frequency_cm-1": 704, "symmetry": "Bu (⊥ b)", "relative_intensity": 49, "raman_active": false, "kinetic_energy": "O 96%", "motion": "stretches Te–O"}, {"frequency_cm-1": 706, "symmetry": "Ag", "relative_intensity": null, "raman_active": true, "kinetic_energy": "O 100%", "motion": "stretches Te–O and Zn–O"}, {"frequency_cm-1": 778, "symmetry": "Bg", "relative_intensity": null, "raman_active": true, "kinetic_energy": "O 99%", "motion": "stretches Te–O"}]}}, "structure": {"cell": {"a": 6.968, "b": 9.608, "c": 7.46, "beta": 112.56}, "sites": [["Ba", "4e", 0, 0.337, 0.25], ["Zn", "4e", 0, 0.6939, 0.25], ["Te", "4a", 0, 0, 0], ["O", "4e", 0, 0.0599, 0.25], ["O", "8f", 0.0904, 0.1853, 0.587], ["O", "8f", 0.2153, 0.4384, 0.9203]], "relaxed_in": "r²SCAN", "starting_structure": "a calculated one from the Alexandria database"}, "ground_state": {"method": "r²SCAN", "program": "dft", "energy_above_hull_meV_per_atom": 26, "magnetic_order": "none"}, "notes_on_the_results": {"notes": ["No line or strength counts as a value, since the structure is unstable.", "The Born charges, as means over directions and each element's atoms, are 2.71 for Ba, 2.28 for Zn, 5.31 for Te and −2.06 for O. A line's dipole needn't follow from the mean Born charges, since their principal values run from −3.83 to −1.15 for O.", "An imaginary frequency means that in r²SCAN the crystal would distort along that vibration. Moving the atoms along the vibration at 33i cm⁻¹ would lower the space group to P-1."]}, "run_times": {"this_property": ["r²SCAN DFPT Γ-point phonons, permittivity and Born charges with their ground state (16 atoms, 84 k-points, further k-points of its own for the field's response): 45 s on 16 vCPUs (AMD EPYC)."]}}